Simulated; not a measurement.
{"material": "amorphous Al₇₈Sr₂₂ oxide", "family": "silicate glasses and oxynitrides", "design": {"base": "Al", "second": "Sr", "second_percent": 22, "third": null, "third_percent": 0, "fourth": null, "fourth_percent": 0, "nitrogen": 0}, "nominal_atomic_percent": {"Al": 32.64, "O": 58.16, "Sr": 9.21}, "method": "One cell of this glass, which learned potentials quenched from the melt and DFT then relaxed. One cell's values scatter about the glass's. Springs kept the hot anions from pairing. So fast a quench leaves more disorder than a real glass has, and the composition may really crystallise or unmix. VASP then calculated the cells in r²SCAN+rVV10 at one k-point, without spin. A cell counts as relaxed if no force is over 0.15 eV/Å. A learned potential proposes how the ions follow a strain or a field, and directions in which it slides are pinned. That can leave one cell's modulus a fifth too high. The moduli are Voigt's averages, an upper bound. Neighbours are counted within 1.32 times the cation's usual distance to its three nearest anions, and their means are over the cations. The mean bond length averages each kind of bond's median. The formation energy is from the elements' crystals and molecules, whose runs had their own cutoff and k-meshes, with no correction. The electrons' responses are plain r²SCAN's. The spectrum is of independent electrons on a finer mesh, with the empty bands raised by HSE06's shift. Tauc's line is fitted where α is 30,000 to 200,000 per cm, and no gap is given where it ends well below the cells' lowest transitions. The index is at 633 nm, from ε∞ in a finite field, with that spectrum's dispersion.", "check_against_measurements": {"summary": "Against measurements on dense films and bulk glasses of oxides and oxynitrides, this method's mean error, and its root-mean-square error in a change, were: density 1% low and 5% (45 cases); Young's modulus 18% low and 21% (29 cases); index 1% high and 3% (34 cases); dielectric constant κ 3% low and 37% (76 cases); Tauc gap 13% low and 23% (31 cases, and 1 with no value). Over amorphous materials of all sorts, they were 1% high and 2% for 50 bond lengths, and 1% high and 13% for 53 coordination numbers. No formation energy or thermal conductivity was compared.", "properties": {"density": {"bar": "met", "least_change_taken_as_resolved": "12%"}, "Young's modulus": {"bar": "missed, with an error in a change of 21% (23% among films), against a bar of 11% and 64% for predicting no change", "least_change_taken_as_resolved": "26%"}, "refractive index": {"bar": "missed, with an error in a change of 4.1% among films, against a bar of 3.5% and 19% for predicting no change", "least_change_taken_as_resolved": "7%"}, "dielectric constant κ": {"bar": "missed, with an error in a change of 37% (45% among films), against a bar of 15% and 90% for predicting no change", "least_change_taken_as_resolved": "57%"}, "Tauc gap": {"bar": "missed, with an error in a change of 23%, against a bar of 9% and 39% for predicting no change", "least_change_taken_as_resolved": "26%"}, "mean bond length": {"bar": "missed, with an error in a change of 2.7% among films, against a bar of 2% and 22% for predicting no change", "least_change_taken_as_resolved": "4%"}, "mean coordination number": {"bar": "missed, with an error in a change of 13% (15% among films), against a bar of 10% and 69% for predicting no change", "least_change_taken_as_resolved": "17%"}}}, "atoms_in_the_cell": {"Al": 32, "O": 57, "Sr": 9}, "density_g_per_cm3": 3.325, "youngs_modulus_gpa": 103.561, "mean_coordination": 4.659, "mean_bond_length_angstrom": 2.027, "formation_energy_ev_per_atom": -3.268, "bulk_modulus_gpa": 92.257, "shear_modulus_gpa": 39.439, "failures": [], "structure_from_the_learned_potential": {"cubic_cell_side_angstrom": 10.874, "positions_angstrom": {"Al": [[10.677, 9.553, 3.109], [10.534, 4.187, 0.733], [2.221, 8.252, 1.547], [4.736, 1.393, 10.46], [1.798, 8.392, 4.656], [10.291, 9.934, 8.435], [5.888, 0.665, 2.61], [2.438, 3.248, 6.298], [1.949, 10.474, 10.179], [6.845, 5.75, 8.995], [8.193, 1.367, 4.35], [0.875, 5.322, 4.924], [10.709, 6.404, 2.566], [6.058, 6.237, 5.98], [4.991, 1.924, 7.491], [3.855, 3.994, 9.139], [3.339, 7.726, 7.207], [8.55, 4.383, 3.162], [2.366, 5.138, 1.872], [9.352, 10.303, 5.404], [7.615, 8.878, 10.03], [10.367, 2.706, 6.148], [6.21, 3.21, 4.88], [10.332, 1.587, 10.088], [4.865, 10.143, 8.737], [1.455, 5.565, 7.941], [5.472, 5.363, 2.999], [4.503, 8.572, 2.593], [3.754, 2.762, 3.21], [8.68, 0.086, 1.368], [9.518, 4.267, 8.666], [2.241, 2.387, 0.545]], "O": [[0.367, 8.056, 2.379], [7.676, 0.785, 2.757], [1.387, 3.812, 1.105], [10.569, 5.584, 8.161], [3.696, 0.068, 9.906], [1.088, 2.221, 6.681], [9.242, 3.127, 7.38], [4.494, 6.673, 6.499], [6.184, 2.443, 6.39], [10.257, 0.06, 2.157], [6.57, 10.055, 9.145], [6.959, 7.516, 5.162], [6.99, 4.753, 2.334], [2.945, 8.827, 5.9], [6.838, 7.285, 9.905], [7.903, 3.109, 4.327], [5.291, 4.943, 9.45], [9.857, 1.234, 5.058], [1.418, 9.283, 0.403], [10.374, 5.889, 0.915], [2.347, 6.57, 0.925], [10.639, 3.941, 4.921], [2.867, 8.239, 3.253], [1.154, 9.92, 8.728], [3.902, 8.78, 1.009], [9.276, 5.975, 3.512], [3.686, 3.077, 7.557], [1.884, 4.911, 6.327], [10.352, 3.374, 10.044], [3.938, 4.461, 2.495], [1.95, 7.202, 8.105], [8.105, 4.677, 9.589], [7.177, 5.848, 7.273], [3.642, 2.79, 10.476], [10.003, 0.755, 8.621], [10.008, 9.543, 6.768], [0.952, 9.961, 4.384], [4.259, 8.608, 8.389], [9.548, 3.475, 2.009], [1.229, 5.405, 3.183], [5.371, 2.132, 3.637], [4.553, 0.249, 7.255], [5.647, 1.271, 1.016], [9.244, 9.194, 4.068], [1.165, 1.219, 10.635], [2.355, 4.812, 9.206], [7.684, 0.129, 5.535], [0.675, 7.064, 5.119], [5.709, 4.883, 4.73], [9.272, 8.846, 9.334], [2.85, 2.817, 4.673], [8.852, 1.28, 0.107], [2.824, 1.81, 2.088], [7.926, 9.45, 0.853], [5.36, 7.05, 2.69], [5.718, 1.934, 9.111], [5.397, 9.961, 3.228]], "Sr": [[5.577, 9.428, 5.652], [1.912, 10.833, 6.636], [7.672, 7.81, 2.789], [9.194, 7.107, 6.209], [0.576, 1.988, 3.247], [7.25, 3.192, 0.394], [7.775, 1.15, 7.949], [0.296, 7.43, 10.066], [4.28, 7.087, 10.249]]}}, "structure_relaxed_by_dft": {"cubic_cell_side_angstrom": 10.859, "positions_angstrom": {"Al": [[10.675, 9.552, 3.091], [10.52, 4.182, 0.729], [2.212, 8.257, 1.552], [4.733, 1.402, 10.454], [1.797, 8.379, 4.66], [10.293, 9.911, 8.417], [5.888, 0.665, 2.611], [2.436, 3.247, 6.292], [1.951, 10.464, 10.166], [6.823, 5.735, 8.976], [8.182, 1.369, 4.347], [0.872, 5.316, 4.917], [10.696, 6.399, 2.567], [6.038, 6.224, 5.969], [4.99, 1.928, 7.486], [3.818, 3.999, 9.125], [3.328, 7.706, 7.213], [8.539, 4.376, 3.158], [2.366, 5.134, 1.867], [9.346, 10.285, 5.393], [7.619, 8.864, 10.02], [10.351, 2.698, 6.138], [6.202, 3.214, 4.873], [10.326, 1.589, 10.059], [4.857, 10.125, 8.735], [1.425, 5.547, 7.928], [5.458, 5.358, 2.986], [4.493, 8.577, 2.595], [3.751, 2.747, 3.203], [8.674, 0.094, 1.361], [9.485, 4.259, 8.648], [2.243, 2.387, 0.541]], "O": [[0.385, 8.046, 2.381], [7.674, 0.794, 2.75], [1.383, 3.802, 1.115], [10.524, 5.58, 8.131], [3.693, 0.076, 9.898], [1.085, 2.223, 6.677], [9.219, 3.109, 7.368], [4.475, 6.65, 6.495], [6.181, 2.435, 6.377], [10.254, 0.075, 2.143], [6.564, 10.026, 9.13], [6.93, 7.502, 5.142], [6.977, 4.745, 2.335], [2.941, 8.814, 5.908], [6.846, 7.268, 9.896], [7.895, 3.112, 4.325], [5.249, 4.962, 9.41], [9.848, 1.23, 5.054], [1.403, 9.281, 0.406], [10.364, 5.883, 0.916], [2.364, 6.572, 0.93], [10.625, 3.936, 4.914], [2.868, 8.233, 3.258], [1.17, 9.899, 8.709], [3.887, 8.823, 1.018], [9.263, 5.969, 3.508], [3.679, 3.071, 7.55], [1.878, 4.906, 6.319], [10.33, 3.374, 10.024], [3.932, 4.444, 2.49], [1.939, 7.176, 8.104], [8.069, 4.651, 9.57], [7.162, 5.837, 7.256], [3.649, 2.804, 10.473], [10.009, 0.748, 8.593], [9.99, 9.507, 6.755], [0.958, 9.953, 4.375], [4.246, 8.587, 8.401], [9.532, 3.466, 2.002], [1.234, 5.401, 3.18], [5.371, 2.128, 3.634], [4.549, 0.25, 7.254], [5.65, 1.263, 1.017], [9.238, 9.191, 4.045], [1.166, 1.222, 10.616], [2.285, 4.753, 9.192], [7.678, 0.122, 5.526], [0.675, 7.057, 5.112], [5.693, 4.883, 4.716], [9.271, 8.83, 9.323], [2.849, 2.805, 4.668], [8.839, 1.274, 0.083], [2.827, 1.792, 2.079], [7.922, 9.441, 0.854], [5.34, 7.039, 2.631], [5.716, 1.929, 9.103], [5.401, 9.951, 3.241]], "Sr": [[5.584, 9.423, 5.662], [1.919, 10.829, 6.623], [7.658, 7.808, 2.785], [9.176, 7.091, 6.197], [0.582, 1.987, 3.244], [7.254, 3.176, 0.408], [7.765, 1.134, 7.952], [0.312, 7.415, 10.056], [4.334, 7.107, 10.297]]}}, "run_times": ["melt and quench on the learned potential PET-MAD-S 1.6 (with VASP's single points, to correct its pressure), 6 runs (98 atoms): 5,606 to 5,903 s each on 4 vCPUs (AMD EPYC).", "r²SCAN+rVV10 relaxation in VASP, 6 runs (98 atoms): 176 to 926 s each on 16 vCPUs (AMD EPYC, Intel Xeon).", "r²SCAN response to a field in VASP, 4 runs (98 atoms): 698 to 1,545 s each on 16 vCPUs (AMD EPYC, Intel Xeon).", "r²SCAN+rVV10 force constants in VASP, 4 runs (98 atoms): 360 to 786 s each on 16 vCPUs (AMD EPYC, Intel Xeon).", "r²SCAN+rVV10 elastic constants in VASP, 6 runs (98 atoms): 503 to 1,112 s each on 16 vCPUs (AMD EPYC, Intel Xeon).", "HSE06 levels in VASP, 4 runs (98 atoms): 132 to 180 s each on 16 vCPUs (AMD EPYC).", "r²SCAN optical spectrum in VASP, 4 runs (98 atoms): 473 to 652 s each on 16 vCPUs (AMD EPYC, Intel Xeon)."]}